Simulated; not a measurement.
{"formula": "Sc4MgAg3", "space_group": "Pmmm", "property": "electric field gradients and quadrupole couplings", "method": {"name": "r²SCAN", "program": "dft", "known_error": "In our tests on 74 crystals, 83 quadrupole couplings of various elements lay typically 10% from the measured ones, and within 25% four times in five, though small ones can be far off."}, "notes": ["The gradients are for atoms at rest. Vzz is the tensor's principal value of largest size. A coupling is the size of eQVzz/h, for the isotope's tabulated quadrupole moment Q (Stone, IAEA, INDC(NDS)-0833, 2021). A site's number counts its element's sites in the structure's order."], "caution": "Some of these results are doubtful; see the notes after them.", "structure": {"cell": {"a": 3.464, "b": 4.877, "c": 9.74}, "sites": [["Sc", "1a", 0, 0, 0], ["Sc", "1c", 0, 0, 0.5], ["Sc", "2r", 0, 0.5, 0.26], ["Mg", "1f", 0.5, 0.5, 0], ["Ag", "1h", 0.5, 0.5, 0.5], ["Ag", "2s", 0.5, 0, 0.2409]], "relaxed_in": "r²SCAN", "starting_structure": "a calculated one from the Alexandria database"}, "values": {"sites": {"Sc1": {"Vzz_1e21_V_per_m2": 1.43, "asymmetry": 0.31, "Vzz_axis": "along b", "isotope": "45Sc", "quadrupole_coupling_size_MHz": 7.62, "highest_NQR_line_MHz": 1.62}, "Sc2": {"Vzz_1e21_V_per_m2": -0.36, "asymmetry": 0.05, "Vzz_axis": "along b", "isotope": "45Sc", "quadrupole_coupling_size_MHz": 1.92, "highest_NQR_line_MHz": 0.41}, "Sc3": {"Vzz_1e21_V_per_m2": -0.45, "asymmetry": 0.61, "Vzz_axis": "along b", "isotope": "45Sc", "quadrupole_coupling_size_MHz": 2.39, "highest_NQR_line_MHz": 0.491}, "Mg": {"Vzz_1e21_V_per_m2": -0.63, "asymmetry": 0.56, "isotope": "25Mg", "quadrupole_coupling_size_MHz": 3.02, "highest_NQR_line_MHz": 0.858}, "Ag1": {"Vzz_1e21_V_per_m2": 2.68, "asymmetry": 0.2}, "Ag2": {"Vzz_1e21_V_per_m2": 3.51, "asymmetry": 0.44}}}, "ground_state": {"method": "r²SCAN", "program": "dft", "energy_above_hull_meV_per_atom": 10, "magnetic_order": "none"}, "notes_on_the_results": {"notes": ["At Mg, Ag1 and Ag2, a coarser mesh of k-points may change the gradient by up to a quarter, or by 0.04 × 10²¹ V/m² where it is small."]}, "run_times": {"this_property": ["r²SCAN single point with electric field gradients, 2 runs (8 atoms): 12 s (1,120 k-points) and 33 s (2,304 k-points) on 16 vCPUs (AMD EPYC)."]}}